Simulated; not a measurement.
{"formula": "CsSH", "space_group": "I4/m", "property": "quasiparticle band gap", "method": {"name": "G₀W₀ from r²SCAN, without phonons or spin–orbit coupling, but for the values that name the coupling", "program": "our DFT code", "known_error": "In our tests on 44 semiconductors without heavy atoms, none an oxide, G₀W₀ from r²SCAN missed the measured band gap by 0.15 eV on average, and was more often too wide."}, "notes": ["For the gap with spin–orbit coupling, each band edge is moved as the coupling moves it in r²SCAN.", "Excitons absorb light below this gap: by some tens of meV in a covalent semiconductor, by up to several tenths of an eV in an oxide, and by 1 to 4 eV where molecular ions or separate groups, such as NO₂⁻ or VO₄³⁻, hold them.", "Our DFT code gives the quasiparticle levels, and our own scripts extrapolate them in plane waves and k-points and interpolate them onto a denser mesh of k-points."], "caution": "The crystal's structure or ground state is in some doubt; see the notes after the results.", "values": {"band_gap_eV": 5.94, "gap_type": "direct", "valence_top_at": "Γ", "conduction_bottom_at": "Γ", "least_direct_gap_eV": 5.94, "numerical_error_eV": 0.07, "quasiparticle_weight_at_valence_top": 0.78, "quasiparticle_weight_at_conduction_bottom": 0.84, "gap_between_the_same_states_in_r²SCAN_eV": 3.85, "gap_between_the_same_states_with_bare_exchange_eV": 11.0, "band_gap_with_spin_orbit_eV": 5.94, "least_direct_gap_with_spin_orbit_eV": 5.94}, "structure": {"cell": {"a": 8.164, "c": 9.072}, "sites": [["Cs", "4d", 0, 0.5, 0.25], ["Cs", "4e", 0, 0, 0.2317], ["H", "8h", 0.2592, 0.418, 0], ["S", "8h", 0.2519, 0.7415, 0]], "relaxed_in": "r²SCAN+rVV10", "starting_structure": "a calculated one from the Materials Project"}, "ground_state": {"method": "r²SCAN+rVV10", "program": "our DFT code", "energy_above_hull_meV_per_atom": 0, "band_gap_eV": 3.81, "magnetic_order": "none"}, "notes_on_the_results": {"notes": ["G₀W₀ starts from r²SCAN without rVV10, whose gap on this structure is 3.85 eV.", "On 16 k-points, with the screening and the empty bands cut off at 100 eV, G₀W₀'s gap is an unconverged 5.68 eV. Extrapolating the mesh, from 8 and 16 points, changes that by +0.05 eV. Extrapolating the basis, by runs with harder PAW files and cutoffs of up to 260 eV on a coarser mesh, and by a remainder that is fitted to higher cutoffs in small cells, changes it by +0.21 eV. The numerical error is about ±0.07 eV, mostly from the basis.", "Spin–orbit coupling changes r²SCAN's gap by under 0.02 eV.", "The remaining notes are on the crystal's structure and ground state.", "Only estimates put some other structures of this formula higher, so one may still be lower. They rest partly on a stored DFT result in VASP's r²SCAN, shifted by a fit to the scale of our DFT code's r²SCAN+rVV10, and partly on a structure that a learned potential relaxed, and DFT didn't."]}, "run_times": {"this_property": ["Our DFT code, G₀W₀@r²SCAN quasiparticle energies with their ground state, 5 runs (12 atoms): from 13 s (2 k-points, 718 bands, 100 eV screening cutoff) to 67 s (2 k-points, 1,487 bands, 165 eV screening cutoff) on 4 vCPUs (Intel Xeon), summing to 3.2 min.", "Our DFT code, G₀W₀@r²SCAN quasiparticle energies with their ground state (12 atoms, 2 k-points, 2,910 bands, 260 eV screening cutoff): 81 s on 16 vCPUs (Intel Xeon).", "Our DFT code, r²SCAN+rVV10 single point with band energies (12 atoms, 3×3×3 k-mesh, bands at 1 k-point): 5 s on 4 vCPUs (Intel Xeon).", "Our DFT code, r²SCAN single point, 2 runs (12 atoms): 5 s (3×3×3 k-mesh) and 11 s (5×5×5 k-mesh) on 4 vCPUs (AMD EPYC).", "Our DFT code, r²SCAN single point with band energies, 2 runs (12 atoms, 3×3×3 k-mesh): 5 s (bands at 3 k-points) and 9 s (bands at 44 k-points) on 4 vCPUs (AMD EPYC).", "Our DFT code, r²SCAN+SOC single point with band energies (12 atoms, 3×3×3 k-mesh, with a search for the band edges over many further k-points): 7 s on 16 vCPUs (AMD EPYC).", "Together these used 39 vCPU-minutes."]}}